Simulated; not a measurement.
{"formula": "C17H15ClO3S", "space_group": "P-1", "property": "band gap", "method": {"name": "HSE06, without phonons or spin–orbit coupling, but for the values that name the coupling", "program": "dft", "known_error": "In our tests on crystals of molecules or rare-gas atoms, HSE06's gap was 2 to 4.6 eV narrower than our G₀W₀'s and 3.8 narrower than one measured band gap, though 0.3 above one edge of absorption."}, "notes": ["HSE06's band edges were sought on its k-mesh, at points where the ground state's bands lie at or near their edges, and where its own levels pointed to a narrower gap. So a place that symmetry doesn't fix is usually taken from those bands, and is only rough.", "Coordinates of k are in the reciprocal axes of the conventional cell."], "structure": {"cell": {"a": 8.025, "b": 9.449, "c": 9.973, "alpha": 77.75, "beta": 77.6, "gamma": 78.43}, "sites": [["C", "2i", 0.0285, 0.2857, 0.397], ["C", "2i", 0.0798, 0.5702, 0.6328], ["C", "2i", 0.0983, 0.1752, 0.3223], ["C", "2i", 0.1745, 0.1136, 0.534], ["C", "2i", 0.1944, 0.0606, 0.4099], ["C", "2i", 0.2284, 0.108, 0.7748], ["C", "2i", 0.2478, 0.041, 0.6485], ["C", "2i", 0.2469, 0.3847, 0.9651], ["C", "2i", 0.2681, 0.2477, 0.0499], ["C", "2i", 0.2869, 0.5838, 0.2023], ["C", "2i", 0.2932, 0.9231, 0.3969], ["C", "2i", 0.3462, 0.9038, 0.6338], ["C", "2i", 0.3674, 0.8489, 0.5108], ["C", "2i", 0.391, 0.4398, 0.8835], ["C", "2i", 0.4247, 0.7772, 0.0258], ["C", "2i", 0.4324, 0.166, 0.0552], ["C", "2i", 0.4434, 0.6404, 0.1135], ["H", "2i", 0.0123, 0.4821, 0.6289], ["H", "2i", 0.1106, 0.1885, 0.7864], ["H", "2i", 0.1147, 0.5542, 0.7349], ["H", "2i", 0.1189, 0.4477, 0.9625], ["H", "2i", 0.1983, 0.5626, 0.5548], ["H", "2i", 0.1798, 0.6101, 0.145], ["H", "2i", 0.222, 0.0252, 0.8692], ["H", "2i", 0.2444, 0.6359, 0.2949], ["H", "2i", 0.3378, 0.1643, 0.7667], ["H", "2i", 0.3111, 0.877, 0.3033], ["H", "2i", 0.2962, 0.8395, 0.0228], ["H", "2i", 0.313, 0.4654, 0.2376], ["H", "2i", 0.3741, 0.5472, 0.818], ["H", "2i", 0.4072, 0.839, 0.719], ["H", "2i", 0.448, 0.0588, 0.1209], ["O", "2i", 0.0669, 0.7281, 0.8866], ["O", "2i", 0.073, 0.2496, 0.5257], ["O", "2i", 0.1103, 0.0211, 0.1384], ["S", "2i", 0.0857, 0.1738, 0.1505], ["Cl", "2i", 0.4967, 0.6781, 0.4997]], "relaxed_in": "r²SCAN+rVV10", "starting_structure": "a measured one from the Crystallography Open Database"}, "values": {"band_gap_eV": 4.22, "gap_type": "indirect, but nearly direct", "valence_top_at": "near k = (0.17, 0.02, 0.4)", "conduction_bottom_at": "near k = (0.24, 0.42, −0.14)", "least_direct_gap_eV": 4.25, "least_direct_gap_at": "near k = (0.26, 0.3, −0.12)", "band_gap_with_spin_orbit_eV": 4.22}, "ground_state": {"method": "r²SCAN+rVV10", "program": "dft", "energy_above_hull_meV_per_atom": 207, "band_gap_eV": 3.49, "magnetic_order": "none"}, "notes_on_the_results": {"notes": ["Spin–orbit coupling doesn't change the gap in r²SCAN on this structure, and so is taken not to change HSE06's.", "The remaining notes are on the crystal's structure and ground state.", "Its volume ends 5% smaller than in the measured structure from which it began. The calculation leaves out thermal and zero-point expansion."]}, "run_times": {"this_property": ["HSE06 single point with band energies (74 atoms, 8 k-points, bands at 7 k-points): 57 s on 32 vCPUs (Intel Xeon).", "r²SCAN single point, 2 runs (74 atoms): 19 s (18 k-points) and 70 s (60 k-points) on 16 vCPUs (Intel Xeon).", "r²SCAN single point with band energies, 3 runs (74 atoms, 18 k-points): from 38 s (bands at 45 k-points) to 59 s (bands at 61 k-points) on 16 vCPUs (Intel Xeon), summing to 2.4 min.", "r²SCAN+SOC single point with band energies (74 atoms, 18 k-points, with a search for the band edges over many further k-points): 84 s on 16 vCPUs (Intel Xeon).", "Together these used 1.9 vCPU-hours.", "Of these, the runs added for a study of the band edges with spin–orbit coupling (methods run: r²SCAN, r²SCAN+SOC) used 85 vCPU-minutes.", "A calculation may also rest on runs that weren't added for it."]}}